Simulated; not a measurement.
{"formula": "Ag2CuNiF6", "space_group": "P2_1/c", "property": "relaxed structure and formation energy", "method": {"name": "r²SCAN+U (U = 3 eV on Cu and 2.4 eV on Ni)", "program": "dft", "known_error": "On oxides, oxysalts and halides of mono- and divalent Cu in our tests, each left out of the fit of its elements' energies, it missed measured formation enthalpies by 0.02 eV per atom on average. Its competing phases and elements may have used any of our builds. Put on one zero, their energies agreed within 0.13 meV per atom in nine of ten, but about one magnetic run in fifty ended in another state."}, "notes": ["A learned potential took the relaxation's first steps, and DFT finished it. No distortion of lower symmetry was looked for, except any that an order of spins or orbitals brings, so the crystal may be unstable against one.", "The hull is built from a list of measured and predicted phases of these elements, in the same method. Most of those were relaxed by a learned potential and then loosely by DFT, which in a few left the potential's cell as it was.", "The energies of the metals with a U, and of O₂, F₂ and Cl₂, each have a shift that is fitted to measured formation enthalpies.", "In our tests on fluorides of Cr and Co, the method favoured the metal's higher valence by about 0.2 eV per metal atom, which bears on the energy above the hull.", "A label such as F1 counts that element's sites, in the structure's order.", "The formation energy is relative to fcc Ag, Cu's fitted energy, Ni's fitted energy and F₂'s fitted energy.", "Our list of phases has no other structure of this formula, so none was compared.", "In our tests on five chlorides and bromides, the gap in r²SCAN with a U was up to 1.5 eV too narrow. We have tested no fluoride, whose gap may be several eV too narrow.", "r²SCAN+U can choose the wrong magnetic order, or give one to a crystal that really has none.", "Where Cu is beyond divalent, the gap and the moments can be false: r²SCAN with a U gave both to LaCuO₃, whose films are paramagnetic metals (Wang et al., arXiv:2504.07369, 2025)."], "caution": "Some of these results are doubtful; see the notes after them.", "structure": {"cell": {"a": 5.401, "b": 5.411, "c": 9.986, "beta": 123.04}, "sites": [["Ag", "4e", 0.2563, 0.0285, 0.7498], ["Cu", "2a", 0, 0, 0], ["Ni", "2d", 0.5, 0, 0.5], ["F", "4e", 0.2074, 0.0127, 0.2663], ["F", "4e", 0.2218, 0.7041, 0.0295], ["F", "4e", 0.3261, 0.1934, 0.0303]], "relaxed_in": "r²SCAN+U (U = 3 eV on Cu and 2.4 eV on Ni)", "before_relaxation": {"source": "a calculated one from the Alexandria database", "space_group": "P2_1/c", "cell": {"a": 5.407, "b": 5.489, "c": 10.314, "beta": 121.52}, "sites": [["Ag", "4e", 0.2618, 0.0378, 0.7503], ["Cu", "2a", 0, 0, 0], ["Ni", "2d", 0.5, 0, 0.5], ["F", "4e", 0.203, 0.0176, 0.2774], ["F", "4e", 0.233, 0.7085, 0.0421], ["F", "4e", 0.3352, 0.1939, 0.0428]]}}, "values": {"formation_energy_eV_per_atom": -1.733, "energy_above_hull_meV_per_atom": 4, "band_gap_eV": 2.04, "gap_is_direct": true, "least_direct_gap_eV": 2.04, "density_g_per_cm3": 6.14, "volume_Å3_per_atom": 12.23, "magnetic_order": "antiferromagnetic", "kind_of_order_is_decided_in_this_method": true, "net_moment_μB_per_formula_unit": 0.0, "dimensions_of_bonding": 3, "is_polar": false, "nearest_neighbours_Å": {"Cu–F": 1.92, "Ni–F": 1.98, "Ag–F": 2.43}, "neighbours": {"Ag": "8 F at 2.43 to 2.85 Å [2 more F at 2.95 to 3.00 Å]", "Cu": "6 F (2 at 1.92, 2 at 1.93 and 2 at 2.25 Å) [CuF₆ octahedron, uneven bonds]", "Ni": "6 F (2 at 1.98 and 4 at 2.01 Å) [NiF₆ octahedron]", "F1": "1 Ni at 1.98 Å, 1 Cu at 2.25 Å and 2 Ag at 2.43 and 2.51 Å", "F2": "1 Cu at 1.92 Å, 1 Ni at 2.01 Å (Cu–F–Ni 152°) and 3 Ag (1 at 2.45, 1 at 2.74 and 1 at 2.85 Å)", "F3": "1 Cu at 1.93 Å, 1 Ni at 2.01 Å (Cu–F–Ni 153°) and 3 Ag (1 at 2.44, 1 at 2.76 and 1 at 2.85 Å)"}, "shortest_distances_of_other_pairs_Å": {"Ag–Cu": 3.3, "Ag–Ni": 3.3, "Ag–Ag": 3.77, "Cu–Ni": 3.82}, "lowest_mixture_of_other_formulas": [{"formula": "AgCuF3", "space_group": "P-1", "share_of_atoms": 0.5, "formation_energy_eV_per_atom": -1.607, "structure_is_from": "the Materials Project"}, {"formula": "AgNiF3", "space_group": "I4/mcm", "share_of_atoms": 0.5, "formation_energy_eV_per_atom": -1.866, "structure_is_from": "our own calculations"}], "energy_above_that_mixture_meV_per_atom": 4}, "notes_on_the_results": {"notes": ["Through its 8 F, Ag shares faces with 1 Cu and 1 Ni, edges with 4 Ag, 2 Cu and 2 Ni, and corners with 6 Ag, 1 Cu and 1 Ni. Through its 6 F, Cu shares faces with 2 Ag, edges with 4 Ag, and corners with 2 Ag and 6 Ni. Through its 6 F, Ni shares faces with 2 Ag, edges with 4 Ag, and corners with 2 Ag and 6 Cu.", "Occupations of the d shells' natural orbitals, out of 1 for each spin, with U = 3 eV on Cu and 2.4 eV on Ni: Cu, majority 1.00 × 3, 0.99 × 2 and minority 1.00 × 3, 0.99, 0.22; Ni, majority 1.00 × 3, 0.99 × 2 and minority 1.00 × 3, 0.11, 0.10.", "The electrons with a U may settle in several states, and this is the lowest that a search found in this cell.", "The band gap is direct, at the zone-boundary point k = (0.5, 0.5, −0.5). Here k is in the reciprocal axes of the conventional cell."]}, "run_times": {"relaxation_and_ground_state": ["The learned potential PET-OMat, first guess at the structure, which DFT may not use (20 atoms): 13 s on 4 vCPUs (AMD EPYC).", "r²SCAN+U single point, 11 runs (20 atoms): from 14 s (36 k-points, light settings) to 50 s (54 k-points, spin-polarised, light settings) on 4 vCPUs, summing to 6.3 min.", "r²SCAN+U single point, 20 runs (spin-polarised): from 9 s (20 atoms, 36 k-points, light settings) to 44 s (20 atoms, 150 k-points) on 16 vCPUs (AMD EPYC), summing to 9.2 min.", "r²SCAN+U search for the lowest filling of the orbitals, 2 runs (20 atoms, 12 k-points, spin-polarised, light settings): 24 to 80 s each on 4 vCPUs (AMD EPYC).", "r²SCAN+U relaxation, 3 runs (20 atoms, 36 k-points, spin-polarised): from 18 s to 21 s (both of those: 5 steps) on 16 vCPUs (AMD EPYC), summing to 58 s.", "r²SCAN+U single point with band energies, 2 runs (20 atoms, 150 k-points, spin-polarised): 29 s (bands at 7 k-points) and 49 s (bands at 143 k-points) on 16 vCPUs (AMD EPYC).", "Together these used 3.6 vCPU-hours."]}}